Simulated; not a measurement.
{"formula": "CaYRh2Zn", "space_group": "Imm2", "property": "optical response and colour of a metal", "method": {"name": "r²SCAN", "program": "dft", "known_error": "In our tests on 21 metals, its reflectance near 633 nm missed the measured one by 4 percentage points in the median, but by 19 to 28 in copper, TiN and AuAl₂, and in an earlier test by 38 in VN."}, "notes": ["The spectrum is that of independent particles, without local fields or spin–orbit coupling. The free electrons' damping isn't calculated, but taken as 0.1 eV. The transitions between bands are smeared by 0.1 eV, and their lifetimes, which would smooth peaks and dips, are left out.", "A reflectance is a flat surface's at normal incidence, and the colour is that of its mirror reflection in daylight. They and ε are means over polarisations. The film is free-standing and has that mean ε, and the sunlight is AM1.5G. The sphere is far smaller than the wavelength, and a value for a range is a mean over photon energy. The dip is the lowest clear local minimum from 390 to 750 nm, and its place is only rough.", "The lowest plasmon is taken as the first energy at which ε₁ rises through zero with an ε₂ under 2, or under 5 if that zero is sharp. The strongest peak of energy loss can lie far higher. Over 8 eV ε₁ often grazes zero, so the plasmon can be many eV wide, and another zero could have counted. Its energy hasn't been tested against measurement."], "structure": {"cell": {"a": 4.076, "b": 5.818, "c": 8.354}, "sites": [["Ca", "2a", 0, 0, 0], ["Y", "2a", 0, 0, 0.4048], ["Rh", "4d", 0, 0.2647, 0.7061], ["Zn", "2b", 0, 0.5, 0.2073]], "relaxed_in": "r²SCAN", "starting_structure": "a calculated one from the Open Quantum Materials Database"}, "values": {"unscreened_plasma_energy_of_free_electrons_eV": 4.15, "least_unscreened_plasma_energy_over_polarisations_eV": 3.71, "polarisation_of_plasmon_and_onset": "along a", "lowest_plasmon_eV": 11.9, "interband_onset_eV": null, "reflectance_percent": {"450 nm": 44, "550 nm": 49, "633 nm": 51, "650 nm": 52}, "permittivity_at_633_nm": {"ε1": -0.05, "ε2": 16}, "dip_in_reflectance": {"wavelength_nm": 440, "reflectance_percent": 44}, "interband_ε2": {"0.5 eV": 38, "0.75 eV": 33, "1 eV": 30, "1.25 eV": 20, "1.5 eV": 17, "2 eV": 15, "3 eV": 13, "5 eV": 4.7}, "plasmonic_quality_−ε1/ε2_at_633_nm": 0.0, "colour_CIELAB": {"L*": 75, "a*": 1, "b*": 4, "C*": 4}, "sunlight_absorbed_by_an_opaque_piece_percent": 46, "daylight_through_a_10_nm_film_percent": 31, "width_of_hyperbolic_range_eV": 0.0, "absorption_of_a_small_sphere_in_water_um2_per_um3": {"400 to 700 nm": 17, "700 to 1350 nm": 6.1}, "mean_interband_ε2_from_800_to_2500_nm": 27}, "ground_state": {"method": "r²SCAN", "program": "dft", "energy_above_hull_meV_per_atom": 0, "magnetic_order": "none"}, "notes_on_the_results": {"notes": ["The free electrons' plasma energy is 4.15 eV (4.7 along a, 4.0 along b and 3.7 along c). The plasmon is given for light polarised along a, where the crystal conducts best. That polarisation's ε₁ first rises through zero at 2.89 eV, but with an ε₂ of 10 that is too damped to count as a plasmon. The lowest zero that is sharp, or has little loss, is the plasmon at 11.90 eV.", "For light polarised along a, the ε₂ of the transitions between bands is already over 1 at 0.3 eV, the lowest energy that is looked at, so no onset is given. A clear window, in which it stays under 1 just above the plasmon, is looked for only where the plasmon lies under 5 eV.", "At 633 nm, by axis, ε is −5.9 + 15i along a, 1.0 + 18i along b and 4.7 + 15i along c. Depending on the polarisation, it reflects 58% along a, 51% along b and 45% along c, a contrast of 13 points.", "The absorption of a small sphere of it in water has no strong, clear peak between 0.5 and 5 eV, but rises to 108 μm² per μm³ by 5 eV. The sphere's plasmon needs ε₁ near −3.5 and a small ε₂.", "From 0.89 eV to 2.88 eV, ε₁ is negative for one polarisation and positive for another, and that is the widest of several such stretches. But to count as hyperbolic it has to be larger in size than ε₂ in both, and no such range is 0.05 eV wide. Within that stretch it comes nearest at 1.36 eV, where ε is −19 + 21i along a, −0.54 + 20i along b and 9.8 + 14i along c."]}, "run_times": {"this_property": ["r²SCAN single point with independent-particle optics (5 atoms, 576 k-points, 50 empty bands): 14 min on 4 vCPUs (AMD EPYC)."]}}